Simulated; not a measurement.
{"formula": "V2WMn3", "space_group": "P4/mmm", "property": "magnetic ordering temperature, exchange couplings and magnons", "method": {"name": "r²SCAN linear response, with a classical Monte Carlo", "program": "The DFT code and UppASD 6.0.2"}, "notes": ["The spins are turned slightly, with all the electrons free to relax, and the energy is mapped on E = −Σ J e·e over pairs of unit vectors, so a positive J favours parallel spins.", "The Curie–Weiss temperature is much rougher than an ordering temperature, and can have the wrong sign where couplings compete.", "A coupling's neighbours are the number of such pairs that an atom of its first site has, on average.", "An element's sites are numbered as they come in the structure.", "The values leave out spin–orbit coupling.", "The remaining notes are on the crystal's structure and ground state.", "r²SCAN can give a metal moments that are too large, or that the real one lacks, and can choose the wrong order.", "r²SCAN's large moments on V made several metals' volumes over 5% too large in our tests."], "caution": "Some of these results are doubtful; see the notes after them.", "values": {"curie_temperature_K": 2170, "mean_field_temperature_K": 3200, "curie_weiss_temperature_K": -5350, "model_keeps_the_order": true, "magnon_bandwidth_meV": 919, "spin_wave_stiffness_meV_Å2": 3810, "exchange_stiffness_pJ_per_m": 39, "mean_spins_with_what_they_induce_μB": {"V": 2.09, "Mn1": 2.51, "Mn2": 1.86}, "chief_couplings": [{"pair": "V–Mn2", "distance_Å": 2.55, "neighbours": 4, "spins": "opposed", "J_meV": -132.6}, {"pair": "V–Mn2", "distance_Å": 4.9, "neighbours": 8, "spins": "opposed", "J_meV": -7.2}, {"pair": "V–Mn2", "distance_Å": 5.11, "neighbours": 4, "spins": "opposed", "J_meV": -4.9}, {"pair": "V–Mn1", "distance_Å": 2.58, "neighbours": 4, "spins": "opposed", "J_meV": -150.6}, {"pair": "V–Mn1", "distance_Å": 4.91, "neighbours": 8, "spins": "opposed", "J_meV": -8.4}, {"pair": "V–V", "distance_Å": 2.96, "neighbours": 4, "spins": "parallel", "J_meV": -55.1}, {"pair": "V–V", "distance_Å": 3.01, "neighbours": 1, "spins": "parallel", "J_meV": -48.3}, {"pair": "Mn1–Mn1", "distance_Å": 2.96, "neighbours": 4, "spins": "parallel", "J_meV": -31.8}, {"pair": "Mn2–Mn2", "distance_Å": 2.96, "neighbours": 4, "spins": "parallel", "J_meV": 6.1}, {"pair": "Mn1–Mn2", "distance_Å": 2.96, "neighbours": 2, "spins": "parallel", "J_meV": -29.3}, {"pair": "Mn1–Mn2", "distance_Å": 4.19, "neighbours": 8, "spins": "parallel", "J_meV": -16.2}]}, "structure": {"cell": {"a": 2.959, "c": 9.135}, "sites": [["V", "2g", 0, 0, 0.3351], ["W", "1a", 0, 0, 0], ["Mn", "1d", 0.5, 0.5, 0.5], ["Mn", "2h", 0.5, 0.5, 0.1755]], "relaxed_in": "r²SCAN", "starting_structure": "a calculated one from the Alexandria database"}, "ground_state": {"method": "r²SCAN", "program": "dft", "energy_above_hull_meV_per_atom": 105, "magnetic_order": "ferrimagnetic"}, "notes_on_the_results": {"notes": ["Its ordering temperature is far above any that has been measured, so it is probably much too high.", "In this calculation it is a metal. The moment on W (0.73 μB) counts as induced, and not as a spin. Induced moments are by Hirshfeld's partitioning.", "All of one atom's couplings add up to: V +954, Mn1 +911, Mn2 +538 meV. In such a sum each counts as positive where it favours this order. The model fades them out between 12 and 24 Å, and each sum is of the faded ones, though the chief couplings are given whole. In the model, parallel spins lie 1050 meV per spin above this order, with the structure held.", "In the model this order is stable against every small turn, so no spiral, canting or other order lies lower.", "Couplings that oppose this order cancel 34% of those that favour it. The Monte Carlo's figure is sensitive to errors in that share. In a ferrimagnet the Curie–Weiss temperature describes only the susceptibility far above the transition, and says little about the transition itself.", "The magnons are from linear spin-wave theory without anisotropy. Their stiffness is the geometric mean of three principal values that run from 2800 to 4400 meV Å². The higher magnons would be broadened by the electrons' spin flips.", "The response is on a k-mesh of 1,152 points, with a smearing of 0.1 eV.", "A metal's distant couplings converge slowly. In our test on 142 metals of up to 16 atoms, by the force theorem, a k-mesh 1.5 times as fine, with the couplings faded out by 36 Å, changed the mean-field temperature by a median 1%. It changed those stiffnesses and magnon speeds that we would give as values by a median 3%, and one in ten by over 14%, and it reversed the order's stability against small turns in 9 of the metals."]}, "run_times": {"this_property": ["r²SCAN single point (6 atoms, 243 k-points, spin-polarised, light settings): 6 s on 4 vCPUs (AMD EPYC).", "r²SCAN single point with exchange couplings (6 atoms, 1,152 k-points, spin-polarised): 22 min on 4 vCPUs (Intel Xeon).", "UppASD, classical Heisenberg Monte Carlo temperature scan with the model's ground state and spin waves (5 spins and 9,120 couplings per cell, supercells of some thousands of spins): 21 min on 4 vCPUs (AMD EPYC).", "Together these used 2.9 vCPU-hours."]}}